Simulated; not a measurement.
{"formula": "PbCl2", "space_group": "Pnma", "property": "effective masses", "method": {"name": "r²SCAN+rVV10 without spin–orbit coupling or phonons, as the bare bands' conductivity masses, averaged over each edge's carriers at 300 K", "program": "The DFT code and BoltzTraP2 26.3.1", "known_error": "Without spin–orbit coupling, masses in compounds of Tl, Pb, Bi, Po or At can be far off, and in our tests on two lead chalcogenides were about four times the measured ones or more."}, "notes": ["A carrier's mass is the harmonic mean over directions.", "The distance to the next band is the least at one k-point, among the states within 0.1 eV of the edge.", "Spin–orbit coupling on its heavy atoms can change the masses markedly.", "Spin–orbit coupling splits a degenerate valence top, and can make the holes' density-of-states mass lighter.", "Coordinates of k are in the reciprocal axes of the conventional cell.", "The remaining notes are on the crystal's structure and ground state.", "Without spin–orbit coupling, the gap in r²SCAN+rVV10 of a halide of Tl or Pb is typically about 10% too narrow.", "With spin–orbit coupling a gap in r²SCAN+rVV10 is usually too narrow, so it needn't be nearer the real one than the gap without."], "caution": "The crystal's structure or ground state is in some doubt; see the notes after the results.", "structure": {"cell": {"a": 7.715, "b": 4.138, "c": 9.826}, "sites": [["Pb", "4c", 0.1866, 0.25, 0.1578], ["Cl", "4c", 0.001, 0.25, 0.6883], ["Cl", "4c", 0.3331, 0.25, 0.4469]], "relaxed_in": "r²SCAN+rVV10", "starting_structure": "a calculated one from the Materials Project"}, "values": {"electron_mass_mₑ": 0.66, "electron_masses_by_direction_mₑ": {"along b": 0.35, "along a": 0.85, "along c": 2.2}, "electron_density_of_states_mass_mₑ": 0.88, "effective_density_of_conduction_states_at_300_K_per_cm3": 2.1e+19, "conduction_bottom_at": "Γ", "distance_to_the_next_conduction_band_eV": 0.28, "hole_mass_mₑ": 0.89, "hole_masses_by_direction_mₑ": {"along a": 0.66, "along b": 0.96, "along c": 1.2}, "hole_density_of_states_mass_mₑ": 1.4, "effective_density_of_valence_states_at_300_K_per_cm3": 4.3e+19, "valence_top_at": "zone-boundary point k = (0, 0.5, 0.5)", "distance_to_the_next_valence_band_eV": 0.0}, "ground_state": {"method": "r²SCAN+rVV10", "program": "dft", "energy_above_hull_meV_per_atom": 16, "magnetic_order": "none"}, "notes_on_the_results": {"notes": ["Two bands meet at the valence top, to within 5 meV.", "The remaining notes are on the crystal's structure and ground state.", "The crystal's relaxation began in space group P2_1/c with 24 atoms in the primitive cell, and ended within 0.03 Å of the higher symmetry of space group Pnma.", "The crystal lies 16 meV per atom above another structure of this formula, a measured one (COD 9009195) in space group Pnma too but with its atoms arranged differently."]}, "run_times": {"this_property": ["r²SCAN+rVV10 single point with band energies, 6 runs (12 atoms, 36 k-points): from 6 s (bands at 40 k-points) to 16 s (bands at 320 k-points) on 16 vCPUs (AMD EPYC), summing to 72 s.", "BoltzTraP2, band interpolation and Boltzmann transport (12 atoms, 5 bands, 696 irreducible k-points): 14 s on 4 vCPUs (AMD EPYC).", "Together these used 20 vCPU-minutes."]}}